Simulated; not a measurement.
{"formula": "KBeCrTe3", "space_group": "Cmcm", "property": "relaxed structure and formation energy", "method": {"name": "r²SCAN+rVV10", "program": "dft"}, "notes": ["A learned potential took the relaxation's first steps, and DFT finished it. No distortion of lower symmetry was looked for, except any that an order of spins or orbitals brings, so the crystal may be unstable against one.", "The values with spin–orbit coupling rest on a further run, with no atom moved and the spins started along c. All the others leave it out.", "The hull is built from a list of measured and predicted phases of these elements, in the same method. Most of those were relaxed by a learned potential and then loosely by DFT, which in a few left the potential's cell as it was.", "In our tests the cohesive energies of 22 transition metals missed by 0.4 eV per atom on average, and a compound carries its elements' errors in proportion.", "The states at the Fermi level are averaged over about 0.1 eV.", "A label such as Te1 counts that element's sites, in the structure's order.", "Our list of phases has no other structure of this formula, so none was compared.", "r²SCAN+rVV10 can give a metal moments that are too large, or that the real one lacks, and can choose the wrong order."], "caution": "Some of these results are doubtful; see the notes after them.", "values": {"formation_energy_eV_per_atom": -0.661, "energy_above_hull_meV_per_atom": 33, "cohesive_energy_eV_per_atom": 3.34, "band_gap_eV": 0.0, "states_at_fermi_level_per_eV_per_atom": 0.14, "unenhanced_sommerfeld_coefficient_mJ_per_K2_per_mol_of_atoms": 0.33, "density_g_per_cm3": 4.89, "volume_Å3_per_atom": 27.35, "magnetic_order": "ferromagnetic", "kind_of_order_is_decided_in_this_method": false, "net_moment_μB_per_formula_unit": 3.01, "formation_energy_with_spin_orbit_eV_per_atom": -0.655, "band_gap_with_spin_orbit_eV": 0.0, "states_at_fermi_level_with_spin_orbit_per_eV_per_atom": 0.15, "dimensions_of_bonding": 3, "is_polar": false, "nearest_neighbours_Å": {"Be–Te": 2.44, "Cr–Te": 2.77, "K–Te": 3.52}, "neighbours": {"K": "8 Te (2 at 3.52, 4 at 3.54 and 2 at 3.81 Å)", "Be": "4 Te (2 at 2.44 and 2 at 2.50 Å) [BeTe₄ tetrahedron, angles 107 to 119°]", "Cr": "6 Te (4 at 2.77 and 2 at 2.82 Å) [CrTe₆ octahedron]", "Te1": "2 Be at 2.50 Å (107° apart), 2 Cr at 2.82 Å and 2 K at 3.52 Å", "Te2": "1 Be at 2.44 Å, 2 Cr at 2.77 Å and 3 K (2 at 3.54 and 1 at 3.81 Å)"}, "shortest_distances_of_other_pairs_Å": {"Be–Cr": 3.39, "K–Be": 3.84}, "lowest_mixture_of_other_formulas": [{"formula": "KCrTe2", "space_group": "P-3m1", "share_of_atoms": 0.667, "formation_energy_eV_per_atom": -0.81, "structure_is_from": "OQMD"}, {"formula": "BeTe", "space_group": "F-43m", "share_of_atoms": 0.333, "formation_energy_eV_per_atom": -0.461, "structure_is_from": "the Materials Project"}], "energy_above_that_mixture_meV_per_atom": 33}, "structure": {"cell": {"a": 4.013, "b": 15.308, "c": 10.688}, "sites": [["K", "4c", 0, 0.2515, 0.25], ["Be", "4c", 0, 0.5376, 0.25], ["Cr", "4a", 0, 0, 0], ["Te", "4c", 0, 0.9403, 0.25], ["Te", "8f", 0, 0.3812, 0.5537]], "relaxed_in": "r²SCAN+rVV10", "before_relaxation": {"source": "a calculated one from the Open Quantum Materials Database", "space_group": "Cmcm", "cell": {"a": 4.037, "b": 15.726, "c": 10.728}, "sites": [["K", "4c", 0, 0.251, 0.25], ["Be", "4c", 0, 0.5344, 0.25], ["Cr", "4a", 0, 0, 0], ["Te", "4c", 0, 0.9401, 0.25], ["Te", "8f", 0, 0.3856, 0.5543]]}}, "notes_on_the_results": {"notes": ["Through its 4 Te, Be shares edges with 4 Cr, and corners with 2 Be (Be–Te–Be 107°). Through its 6 Te, Cr shares edges with 4 Be and 2 Cr, and corners with 2 Cr (Cr–Te–Cr 142°). That count leaves out K.", "The formation energy is relative to bcc K, hcp Be, antiferromagnetic bcc Cr and trigonal Te.", "The magnetic order is undecided, since the lowest states are too close to rank with confidence.", "It has no gap, as the valence and conduction bands overlap, by at least 0.30 eV.", "With spin–orbit coupling it has no gap, as the valence and conduction bands, of both spins together, overlap by at least 0.45 eV. Without it there is none, as they overlap by at least 0.30 eV. The two overlaps come from different k-points, so a change in them needn't all be the coupling's."], "on_the_method": {"known_error": "On compounds with a large volume per atom in our tests, it missed measured formation enthalpies by 0.06 eV per atom and volumes by 1.7% on average. Its competing phases and elements may have used any of our builds. Put on one zero, their energies agreed within 0.13 meV per atom in nine of ten, but about one magnetic run in fifty ended in another state."}}, "run_times": {"relaxation_and_ground_state": ["The learned potential PET-OMat, first guess at the structure, which DFT may not use (12 atoms): 8 s on 4 vCPUs (Intel Xeon).", "r²SCAN+rVV10 single point (12 atoms, 48 k-points, spin-polarised): 34 s on 4 vCPUs (Intel Xeon).", "r²SCAN+rVV10 single point, 17 runs (spin-polarised): from 11 s (12 atoms, 144 k-points, light settings) to 1.7 min (24 atoms, 160 k-points) on 16 vCPUs (Intel Xeon), summing to 8.6 min.", "r²SCAN+rVV10 relaxation, 2 runs (spin-polarised): 24 s (12 atoms, 120 k-points, 6 steps) and 81 s (24 atoms, 54 k-points, 4 steps) on 16 vCPUs (Intel Xeon).", "r²SCAN+rVV10 single point with band energies, 4 runs (12 atoms, 320 k-points, spin-polarised): from 20 s (bands at 24 k-points) to 69 s (bands at 150 k-points) on 16 vCPUs (Intel Xeon), summing to 2.7 min.", "r²SCAN+rVV10 single point with density of states (12 atoms, 81 k-points, 648-point k-mesh for the density of states, spin-polarised): 20 s on 16 vCPUs (Intel Xeon).", "r²SCAN+rVV10+SOC single point with density of states (12 atoms, 81 k-points, 648-point k-mesh for the density of states): 1.7 min on 16 vCPUs (Intel Xeon).", "r²SCAN+rVV10+SOC single point with band energies (12 atoms, 81 k-points, bands at 16 k-points): 34 s on 16 vCPUs (Intel Xeon).", "Together these used 4.2 vCPU-hours."]}}